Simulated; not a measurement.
{"reaction": "[AlH2(OtBu)]2 → 2 AlH2(OtBu)", "what": "Splitting the dimer of (tert-butoxo)dihydridoaluminium, in the gas", "ligands": {"OtBu": "tert-butoxo"}, "about": "Each species is calculated as one uncharged molecule in vacuum, in its lowest form found, whatever its form in a real solid, liquid or vapour. Molecules are chosen to fill series, and some have never been made.", "series": ["Splitting the dimer of MH2(OtBu), in the gas", "Splitting the dimer of Al(OtBu)Z2, in the gas", "Splitting the dimer of AlH2Z, in the gas"], "method": {"program": "The DFT code, in Gaussian basis sets, with all electrons and scalar relativity (X2C).", "structures": "Shapes, conformers and spins were searched with the learned potential OrbMol-v2. The lowest few of each spin were then relaxed in PBE0-D3(BJ), which also gave the harmonic vibrations. That used x2c-TZVPPall on C and H, and the energies' basis on other atoms.", "energies": "Single points on those structures, each with a search for lower electronic states, in x2c-TZVPPall (quadruple zeta from K on) with added diffuse functions, and with no counterpoise correction. Open shells are unrestricted, and so is a singlet where that lowers it. Each species has the spin that is lowest in ωB97M-V, which is the main method. ωB97M(2) is a double hybrid.", "CCSD(T)": "On restricted Hartree–Fock orbitals, in x2c-TZVPPall, plus MP2's change on going to x2c-QZVPPall with added diffuse functions. Hf to Hg instead have cc-pwCVTZ-PP and cc-pwCVQZ-PP, with core potentials. The valence is correlated, with any shells just under it, and the rest is frozen. It isn't extrapolated to a complete basis.", "thermal_terms": "An ideal gas at 1 bar, of rigid rotors with PBE0-D3(BJ)'s unscaled harmonic vibrations. The entropy of modes under about 100 cm⁻¹ is damped by Grimme's formula. Only one conformer counts, so entropies and free energies of floppy molecules are rough. All the methods share these terms, and the spin–orbit shift.", "charges_and_bond_orders": "Intrinsic charges and spin populations come from the DFT code's own form of intrinsic atomic orbitals, and bond orders are Wiberg–Mayer indices in similar orbitals.", "spin_orbit_coupling": "Only degenerate radicals' first-order lowering is counted, from their PBE0 orbitals, or for a free atom from the DFT code's built-in PBE atom."}, "check_against_measurements": "This reaction counts as unchecked, as the check had too few cases like it. On 20 measured enthalpies of splitting dimers (halides of Li, Na, K, Al, Ga, In, Sn and Fe, and Al2Me6), ωB97M-V is off by a mean of 5 kJ/mol (3.1%), and passes the marks that were set beforehand.", "check_of_the_search": "Of 139 random reactions that were searched again, with 2.5 times the effort and other random starts, 0 of 263 species and 2 of 32 saddles came out over 4 kJ/mol lower. The largest fall in a barrier was 41 kJ/mol (13%). The reaction enthalpies moved by a mean of 0.1 kJ/mol (0.04%). That leaves out 1 whose repeat hadn't ended.", "products_less_reactants": {"enthalpy_at_298_K_kJ_per_mol": {"ωB97M-V": 261.5, "PBE0-D3(BJ)": 262.0, "r²SCAN-D4": 264.4, "ωB97M(2)": 255.9, "CCSD(T)": 261.6}, "agreement": "The 5 values agree on its sign. They span 9 kJ/mol, or 3% of ωB97M-V's.", "its_parts_kJ_per_mol": {"ωB97M-V electronic energy": 270.2, "spin–orbit shift": 0.0, "PBE0-D3(BJ) zero-point energy": -11.9, "heating to 298 K": 3.1}, "PBE0-D3(BJ)_entropy_at_298_K_J_per_mol_K": 221, "ωB97M-V_Gibbs_energy_at_1_bar_kJ_per_mol": {"298 K": 196, "500 K": 150, "700 K": 105}, "D3(BJ)_dispersion's_part_of_PBE0's_value_kJ_per_mol": 25.1}, "ceilings_on_the_rate": {"method": "A rough ceiling, as no path was searched: the equilibrium constant, times the rate at which the two products would rejoin if every collision of hard spheres 5 Å across did so, and at most kT/h. A barrier to rejoining, a change of spin or the need to line up makes the real rate lower, perhaps by powers of ten. It's the forward rate alone, in the high-pressure limit, so a small molecule at a reactor's pressure can be far slower, and a surface far faster. The rates aren't checked against measurements, and an error of 10 kJ/mol changes one 8-fold at 300 °C. The methods share their entropies, whose error can be tenfold too, and isn't in the spread.", "200 °C": {"log10_of_the_rate_per_s": {"ωB97M-V": -7.8, "PBE0-D3(BJ)": -7.9, "r²SCAN-D4": -8.1, "ωB97M(2)": -7.2, "CCSD(T)": -7.8}, "spread_across_methods_in_powers_of_ten": 0.9, "in_ωB97M-V": {"set_by": "the products' parting", "ΔH_kJ_per_mol": 260, "log10_of_the_prefactor_of_exp(−ΔH/RT)_per_s": 20.9}}, "300 °C": {"log10_of_the_rate_per_s": {"ωB97M-V": -2.8, "PBE0-D3(BJ)": -2.8, "r²SCAN-D4": -3.1, "ωB97M(2)": -2.3, "CCSD(T)": -2.8}, "spread_across_methods_in_powers_of_ten": 0.8, "in_ωB97M-V": {"set_by": "the products' parting", "ΔH_kJ_per_mol": 259, "log10_of_the_prefactor_of_exp(−ΔH/RT)_per_s": 20.8}}, "400 °C": {"log10_of_the_rate_per_s": {"ωB97M-V": 0.7, "PBE0-D3(BJ)": 0.7, "r²SCAN-D4": 0.5, "ωB97M(2)": 1.2, "CCSD(T)": 0.7}, "spread_across_methods_in_powers_of_ten": 0.7, "in_ωB97M-V": {"set_by": "the products' parting", "ΔH_kJ_per_mol": 257, "log10_of_the_prefactor_of_exp(−ΔH/RT)_per_s": 20.7}}}, "species": [{"species": "[AlH2(OtBu)]2", "name": "(tert-butoxo)dihydridoaluminium dimer", "formula": "C8H22Al2O2", "spin": "singlet", "starts_relaxed": {"by the learned potential": 64, "by DFT, until clearly higher": 1}, "in_PBE0-D3(BJ)": {"bonds_to_the_centre": [{"ligand": "H", "count": 4, "distances_Å": {"Al–H": 1.589}, "bond_order": 0.88, "relaxed_force_constant_N_per_m": 204, "ligand's_intrinsic_charge_e": -0.26}, {"ligand": "OtBu", "count": 2, "binds": "bridging", "distances_Å": {"Al–O": [1.843, 1.843]}, "sum_of_those_bonds'_orders": 0.95, "ligand's_intrinsic_charge_e": -0.36}], "angles_degrees": {"H–Al–H": [119], "H–Al–O": [111, 114], "O–Al–O": [81]}, "distance_between_the_centres_Å": 2.803, "bond_order_between_the_centres": 0.04, "centre's_charge_e": {"intrinsic": 0.87, "Bader": 2.37}, "dipole_moment_D": 0.0, "highest_filled_level_eV": -7.3, "orbital_gap_eV": 7.0, "zero_point_energy_kJ_per_mol": 742.8, "entropy_at_298_K_J_per_mol_K": 528, "strongest_harmonic_infrared_bands_[cm⁻¹,km/mol]": [[699, 257], [724, 646], [774, 344], [962, 541], [1885, 515]], "atoms_Å": "Al 0.000 0.000 0.000; H 0.861 -0.160 -1.326; H -1.568 0.233 -0.109; C 0.403 3.195 0.129; C 1.374 2.434 1.012; C 2.733 2.301 0.345; C 1.495 3.087 2.377; O 0.832 1.112 1.212; H 0.306 2.711 -0.847; H -0.583 3.244 0.593; H 0.759 4.211 -0.041; H 3.172 3.286 0.179; H 3.410 1.720 0.973; H 2.637 1.796 -0.617; H 0.523 3.135 2.869; H 2.183 2.526 3.016; H 1.888 4.100 2.281; Al 1.239 -0.130 2.511; H 2.807 -0.362 2.620; H 0.378 0.032 3.837; C 0.842 -3.328 2.374; C -0.135 -2.564 1.499; C -1.489 -2.432 2.175; C -0.265 -3.213 0.134; O 0.407 -1.242 1.300; H 0.945 -2.847 3.351; H 1.825 -3.377 1.904; H 0.485 -4.345 2.544; H -1.929 -3.417 2.342; H -2.170 -1.848 1.554; H -1.387 -1.930 3.139; H 0.704 -3.260 -0.365; H -0.956 -2.649 -0.499; H -0.658 -4.226 0.229"}}, {"species": "AlH2(OtBu)", "name": "(tert-butoxo)dihydridoaluminium", "formula": "C4H11AlO", "spin": "singlet", "starts_relaxed": {"by the learned potential": 32, "by DFT, until clearly higher": 2}, "in_PBE0-D3(BJ)": {"bonds_to_the_centre": [{"ligand": "H", "count": 2, "distances_Å": {"Al–H": 1.576}, "bond_order": 0.91, "relaxed_force_constant_N_per_m": 218, "ligand's_intrinsic_charge_e": -0.23}, {"ligand": "OtBu", "count": 1, "distances_Å": {"Al–O": 1.685}, "bond_order": 0.85, "relaxed_force_constant_N_per_m": 400, "ligand's_intrinsic_charge_e": -0.46}], "angles_degrees": {"H–Al–H": [124], "H–Al–O": [116, 121]}, "centre's_charge_e": {"intrinsic": 0.95, "Bader": 2.31}, "dipole_moment_D": 1.14, "highest_filled_level_eV": -7.82, "orbital_gap_eV": 6.83, "zero_point_energy_kJ_per_mol": 365.5, "entropy_at_298_K_J_per_mol_K": 374, "strongest_harmonic_infrared_bands_[cm⁻¹,km/mol]": [[612, 215], [780, 220], [1084, 186], [1237, 168], [1952, 186]], "atoms_Å": "Al 0.000 0.000 0.000; H -1.159 -0.334 -1.015; H -0.060 -0.346 1.545; C 3.314 1.855 -1.390; C 2.589 1.261 -0.193; C 3.396 0.112 0.398; C 2.342 2.331 0.862; O 1.348 0.768 -0.660; H 4.287 2.257 -1.101; H 3.466 1.091 -2.154; H 2.721 2.660 -1.826; H 3.543 -0.668 -0.351; H 2.874 -0.321 1.255; H 4.377 0.452 0.736; H 3.282 2.757 1.219; H 1.737 3.137 0.444; H 1.815 1.907 1.721"}}], "notes_on_the_results": {"remarks": ["The dimer is bridged by 2 OtBu."]}, "run_times": ["search over shapes, conformers and spins, with the learned potential OrbMol-v2, 2 runs (17 to 34 atoms): 109 to 327 s each on 4 vCPUs (AMD EPYC).", "PBE0-D3(BJ) relaxations and vibrations, in the DFT code (34 atoms): 253 s on 16 vCPUs (AMD EPYC).", "single points in four functionals, with PBE0's charges and bond orders, in the DFT code (34 atoms): 128 s on 16 vCPUs (AMD EPYC).", "PBE0-D3(BJ) relaxations and vibrations, in the DFT code (17 atoms): 111 s on 8 vCPUs (AMD EPYC).", "single points in four functionals, with PBE0's charges and bond orders, in the DFT code (17 atoms): 79 s on 8 vCPUs (AMD EPYC).", "CCSD(T) in a triple-zeta basis, and MP2 in a quadruple-zeta one, in the DFT code (34 atoms): 53 s on one H200.", "CCSD(T) in a triple-zeta basis, and MP2 in a quadruple-zeta one, in the DFT code (17 atoms): 80 s on 16 vCPUs (AMD EPYC)."]}